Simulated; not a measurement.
{"step": "Rh(acac)(CO)2* → Rh(CO)2* + acac*", "abbreviations": {"acac": "acetylacetonate, C5H7O2"}, "face": "Rh(111)", "about": "Part of a network of reactions for the thermal atomic layer deposition of Rh on itself. The slab was cut from the crystal at rev-vdW-DF2's lattice (a = 3.811 Å), and is 6.6 Å thick, with its lowest 50% of atoms held. In rev-vdW-DF2's tests of this slab with Cl, CO and an adatom, a finer k-mesh than the energies' moved an energy of adsorption by up to 0.01 eV (0.6%), a wider cell (where the site was the same) by 0.04 eV (2.1%), and more held layers by 0.06 eV (3.0%), where the percentages are of those energies' mean size. The clean slab has no moment in rev-vdW-DF2, but r²SCAN+rVV10 has a magnetic state that is 3 meV an atom lower, which isn't used.", "method": "Plane-wave PAW DFT in our DFT code. rev-vdW-DF2 made the structures and vibrations, from starts that learned potentials proposed, and r²SCAN+rVV10, optB88-vdW and RPBE are single points on those structures. optB88-vdW is close kin to rev-vdW-DF2, so their agreement shows little, and RPBE has no dispersion, so it binds large fragments too weakly. A star marks what is adsorbed. Each fragment is alone in its cell on a clean face, where a film that grows is crowded and rough. Energies are electronic, with no zero-point energy unless they say so. The slab is Rh100, with its lowest 50 atoms held, in a cell of 1.57 nm² by 25 Å, with a dipole correction. Its k-mesh is 2×2 shifted for structures and 3×3 for energies, which are extrapolated from a Gaussian smearing of 0.2 eV. Each energy had a search for lower electronic states. rev-vdW-DF2's also tested for a magnet, and the other methods have spin only where it found one. Wavenumbers are with the slab held still, so by the reduced mass the stretch of a bond to one of its atoms is too low, by up to about half where that atom is much the lighter. Reactants and products are each at their lowest found, and apart, from runs that aren't among those timed here. For a metal complex that any cycle doses, a whole silane, H2, O2, O3 and N2O, that is only among the forms in which it lands from the gas. Free molecules and solids were relaxed in rev-vdW-DF2 too, in cells and meshes of their own, and each method has one cutoff for them and the slab. Atoms count as bonded within 1.22 times the sum of their covalent radii plus 0.1 Å, and hollows of different stacking aren't told apart.", "search": "The learned potential PET-MAD began 32 scans, and refined the lowest, which it also tried at 24 other places. Another learned potential climbed from 32 copies of the lowest tops. DFT tried 4 of the lowest paths, and a lower one may exist. Moves between sites and conformers are taken to be faster than the step. One calculator jumped between all these structures, which is the likely cause of any warning on its trajectory's energy.", "known_errors": ["Against 15 barriers of small molecules on Ru, Rh, Ir and NiAl, derived from measurements (three are those of functionals that match molecular beams, one of them RPBE), the mean absolute error was 0.41 eV (46% of the mean size) in rev-vdW-DF2, 0.50 (55%) in r²SCAN+rVV10, 0.35 (39%) in optB88-vdW and 0.16 (18%) in RPBE. On average rev-vdW-DF2 put the 7 from the gas 0.56 eV (77%) too low, the 5 splittings on the surface 0.29 eV (31%) too low and the 3 recombinations 0.28 eV (22%) too high. In rev-vdW-DF2, 29 differences between them of over 0.2 eV (0.87 on average) were 58% off, and 86% had the right sign. So rev-vdW-DF2 missed our pass mark (0.2 eV and 25%, with differences under 50% off and 85% right in sign). RPBE met it. Trends between faces are barely tested. No measured case had a halogen, a precursor or a large ligand, or was on Mo or a silicide.", "In all 26 whole reactions that were checked against tabulated enthalpies (of metal halides, carbonyls and RuO₄), all four methods put the way from the gaseous precursor to the film too far uphill, by a mean 1.6 to 1.9 eV a molecule (47% to 57% of the mean size). Their spread doesn't show this error, and how it's shared among the steps is unknown.", "A random 162 steps were searched again on PET-MAD alone, about three times as hard and from another seed. In rev-vdW-DF2 its top was over 0.1 eV lower (about 14% of a typical barrier) in 24, and that much higher in 11. Only 10 of the lower ones were converged saddles that lead to the products, and those were at most 0.5 eV lower.", "As a test of the program alone, VASP made r²SCAN+rVV10 single points on the same structures for 1099 steps of smaller fragments without spin. Its barriers differed from our DFT code's by a mean 0.004 eV (0.6% of their mean size), and by at most 0.03."], "outcome": "The top is a saddle that was converged on DFT's forces, with a negative curvature along its mode. DFT relaxations from its two sides gave the structures before and after it. Those could stop at 0.05 eV/Å, so either may be a shelf and no true minimum. It's the highest point of a path of several stages, not all of which DFT followed.", "top_above_the_reactants_eV": {"rev-vdW-DF2": 0.96, "r²SCAN+rVV10": 0.95, "optB88-vdW": 0.98, "RPBE": 0.9, "range": "0.08 eV, 8% of their mean size (0.03 eV without RPBE)"}, "top_above_the_free_molecule_eV": {"rev-vdW-DF2": -2.31, "r²SCAN+rVV10": -2.99, "optB88-vdW": -2.29, "RPBE": 0.23, "range": "3.22 eV, 165% of their mean size (0.70 eV without RPBE)", "signs": "differ, but only by RPBE's"}, "reaction_energy_eV": {"rev-vdW-DF2": 0.21, "r²SCAN+rVV10": 0.13, "optB88-vdW": 0.35, "RPBE": 0.41, "range": "0.28 eV, 102% of their mean size (0.22 eV without RPBE)", "signs": "agree"}, "rates": {"about": "By transition-state theory, at kT/h over the highest in free energy of the top and the two sides, with no tunnelling, diffusion or count of equivalent paths. Where two fragments meet, a constant is per site, and is to be multiplied by both coverages. The adsorbate's atoms vibrate harmonically on a rigid slab, with imaginary modes and those under 50 cm⁻¹ raised to that, which understates the entropy of what is loosely bound.", "°C": [200, 300, 400], "forward": {"rev-vdW-DF2_zero_point_change_to_the_top_eV": -0.05, "rev-vdW-DF2_prefactor_over_the_top_at_300_°C_per_s": "1.4e+13", "log10_rate_constant_per_s": {"rev-vdW-DF2": [3.4, 5.1, 6.4], "r²SCAN+rVV10": [3.4, 5.2, 6.4], "optB88-vdW": [3.1, 4.9, 6.2], "RPBE": [4.0, 5.6, 6.8], "range": [0.9, 0.7, 0.6], "range_without_RPBE": [0.3, 0.3, 0.2]}}, "backward": {"rev-vdW-DF2_zero_point_change_to_the_top_eV": -0.01, "rev-vdW-DF2_prefactor_over_the_top_at_300_°C_per_s": "8.0e+13", "log10_rate_constant_per_s": {"rev-vdW-DF2": [5.9, 7.4, 8.4], "r²SCAN+rVV10": [5.1, 6.7, 7.8], "optB88-vdW": [7.1, 8.4, 9.2], "RPBE": [8.7, 9.7, 10.3], "range": [3.6, 3.0, 2.5], "range_without_RPBE": [2.0, 1.7, 1.4]}}, "from_the_gas": {"about": "Of an ideal gas that is trapped at every collision, and then either leaves or takes this step, on 15 sites a nm².", "collisions_per_site_and_s_at_10_Pa": [5000.0, 4600.0, 4200.0], "log10_chance_per_collision": {"rev-vdW-DF2": [0.0, 0.0, 0.0], "r²SCAN+rVV10": [0.0, 0.0, 0.0], "optB88-vdW": [0.0, 0.0, 0.0], "RPBE": [-8.4, -8.0, -7.7], "range": [8.4, 8.0, 7.7], "range_without_RPBE": [0.0, 0.0, 0.0]}}}, "in_rev-vdW-DF2": {"apart": {"Rh(acac)(CO)2*": "Rh to 3 Rh; C to 1 Rh (×4); O to 1 Rh", "Rh(CO)2*": "Rh to 3 Rh; C to 1 Rh; C to 3 Rh", "acac*": "C to 1 Rh (×3); O to 2 Rh; O to 1 Rh"}, "along_the_path": {"before": {"eV_against_the_top_on_the_structures_mesh": -0.66, "parting_Rh1–O7_Å": 2.07, "bonded": "Rh to 3 Rh; C to 1 Rh (×4); O to 1 Rh"}, "top": {"eV_against_the_top_on_the_structures_mesh": 0.0, "parting_Rh1–O7_Å": 2.63, "bonded": "Rh to 3 Rh; C to 1 Rh (×5); O to 2 Rh"}, "after": {"eV_against_the_top_on_the_structures_mesh": -0.09, "parting_Rh1–O7_Å": 3.17, "bonded": "Rh to 3 Rh; C to 1 Rh (×5); O to 1 Rh; O to 2 Rh"}}, "at_the_top": {"bonds_to_the_slab_Å": {"Rh1–Rh(s)": [2.49, 2.75, 2.77], "C6–Rh(s)": [2.32], "C8–Rh(s)": [2.2], "C10–Rh(s)": [2.21], "O15–Rh(s)": [2.2, 2.23], "C16–Rh(s)": [1.96], "C18–Rh(s)": [1.96]}, "own_bonds_Å": {"C2–C6": 1.51, "C6–O7": 1.29, "C6–C8": 1.48, "C8–C10": 1.45, "C10–C11": 1.51, "C10–O15": 1.35, "Rh1–C16": 1.99, "C16–O17": 1.18, "Rh1–C18": 2.0, "C18–O19": 1.18}, "bader_charge_e": -0.81, "bader_charges_e": {"Rh1": 0.35, "C2": 0.01, "C6": 0.71, "O7": -1.08, "C8": -0.1, "C10": 0.55, "C11": 0.02, "O15": -0.98, "C16": 0.83, "O17": -1.08, "C18": 0.83, "O19": -1.09}, "work_function_eV": {"clean": 5.42, "with_it": 5.0}, "d_band_centre_of_the_bonded_atoms_when_clean_eV": -1.77, "largest_move_of_a_slab_atom_Å": 0.21, "wavenumbers_cm-1": "121i 43 57 61 69 87 96 112 135 166 171 187 198 201 205 211 255 282 362 381 384 388 389 411 439 445 487 494 547 608 806 844 879 944 972 984 994 1126 1161 1248 1335 1339 1344 1399 1408 1415 1417 1423 1779 1798 2915 2915 2978 2989 3023 3025 3036", "structure_Å": "Rh1 0.00 0.00 2.17; C2 -4.25 -0.25 3.13; H3 -5.32 -0.43 2.92; H4 -4.13 -0.05 4.21; H5 -3.68 -1.16 2.89; C6 -3.70 0.93 2.37; O7 -2.42 1.02 2.21; C8 -4.59 2.09 2.20; H9 -5.58 1.92 2.65; C10 -4.22 3.49 2.15; C11 -5.03 4.47 2.98; H12 -4.62 4.47 4.00; H13 -6.09 4.19 3.02; H14 -4.94 5.49 2.58; O15 -2.99 3.93 1.80; C16 1.92 0.54 2.17; O17 2.61 0.70 3.11; C18 0.41 -1.95 2.14; O19 0.54 -2.65 3.09; Rh(s) 0.48 -1.86 0.19; Rh(s) -0.86 0.57 -0.10; Rh(s) 1.87 0.57 0.21; Rh(s) -3.53 0.51 0.10; Rh(s) -4.96 2.85 0.17; Rh(s) -3.53 5.19 0.04; Rh(s) -2.19 2.90 0.03"}}, "notes": ["Whatever has over nine atoms other than H is in a wider cell than the rest. Each energy is taken against its own cell's clean slab."], "notes_on_the_results": {"doubts": ["Rh(CO)2* has a ligand that touches its Rh only by another atom than the usual C, which is 2.59 Å away."]}, "run_times": ["a search for a fragment's poses with the learned potential PET-MAD (119 atoms): 940 s on 16 vCPUs (AMD EPYC).", "a search for a step's saddles with the learned potential PET-MAD (119 atoms): 2,220 s on 16 vCPUs (AMD EPYC).", "rev-vdW-DF2 search for a saddle and its ends in our DFT code, with the learned potential PET-MAD choosing the steps, 2 runs (119 atoms): 1,103 to 2,282 s each on 16 vCPUs (AMD EPYC).", "rev-vdW-DF2 relaxation of a slab in our DFT code (100 atoms): 59 s on 16 vCPUs (AMD EPYC).", "rev-vdW-DF2 single point on a slab in our DFT code, with a search for lower electronic states, 3 runs (100 to 119 atoms): 37 to 861 s each on 16 vCPUs (AMD EPYC).", "r²SCAN+rVV10 single point on a slab in our DFT code, with a search for lower electronic states, 2 runs (100 to 119 atoms): 348 to 352 s each on 16 vCPUs (AMD EPYC).", "optB88-vdW single point on a slab in our DFT code, with a search for lower electronic states, 2 runs (100 to 119 atoms): 75 to 123 s each on 16 vCPUs (AMD EPYC).", "RPBE single point on a slab in our DFT code, with a search for lower electronic states, 2 runs (100 to 119 atoms): 57 to 86 s each on 16 vCPUs (AMD EPYC).", "searches for saddles and their ends with a learned potential, and not DFT (119 atoms): 30 s on one shared H100.", "rev-vdW-DF2 force constants of an adsorbate by finite differences in our DFT code, 4 runs (119 atoms): 784 to 1,226 s each on 16 vCPUs (AMD EPYC)."]}